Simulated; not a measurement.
{"formula": "CrFe4Co", "space_group": "P4/mmm", "property": "Bader charges", "method": {"name": "r²SCAN, with Bader's analysis of the density", "program": "our DFT code", "known_error": "In our tests on over 100 crystals, our DFT code's and VASP's mean charges of an element differed by 0.01 e in the median, and by about 0.3 e at most, in perchlorates, where our DFT code's match a calculation with all the electrons."}, "notes": ["Sites are numbered by element in the order of the structure's list, and are given only where an element's atoms differ by 0.05 e or more.", "A Bader charge is not an oxidation state: in a salt it's usually smaller, and in an alloy it also counts how the atoms share the space.", "Our own script averages the atoms' charges, and gives any maximum of the density on a bond between two like atoms of a non-metal or metalloid to those atoms.", "Electrons between the atoms, as in an electride, count as an atom's unless the density has a maximum there.", "The remaining notes are on the crystal's structure and ground state.", "r²SCAN puts the magnetic metals Cr, Fe and Co too low in energy beside many of their compounds, so one that has been made can seem unstable, most of all where that element is among its competing phases.", "r²SCAN can give a metal moments that are too large, or that the real one lacks, and can choose the wrong order."], "values": {"mean_charges_e": {"Cr": 0.35, "Fe": -0.03, "Co": -0.25}, "charges_of_unlike_sites_e": {"Fe1": 0.12, "Fe2": -0.17}, "mean_basin_volumes_Å3": {"Cr": 11.2, "Fe": 11.7, "Co": 11.9}}, "structure": {"cell": {"a": 2.843, "c": 8.655}, "sites": [["Cr", "1a", 0, 0, 0], ["Fe", "2g", 0, 0, 0.3378], ["Fe", "2h", 0.5, 0.5, 0.1679], ["Co", "1d", 0.5, 0.5, 0.5]], "relaxed_in": "r²SCAN", "starting_structure": "a calculated one from the Alexandria database"}, "ground_state": {"method": "r²SCAN", "program": "our DFT code", "energy_above_hull_meV_per_atom": 114, "magnetic_order": "ferrimagnetic"}, "run_times": {"this_property": ["Our DFT code, r²SCAN single point with Bader charges (6 atoms, 1,152 k-points, spin-polarised): 76 s on 4 vCPUs (AMD EPYC)."]}}